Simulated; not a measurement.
{"title": "First ligand exchange, on hydroxylated α-Al₂O₃(0001), with 15.3 bridging OH per nm²: SiMe₃(NC₄H₈) binds at O–H and loses NC₄H₈ as pyrrolidine", "sort": "first ligand exchange", "process": "Steps of this sort occur in an inhibitor's adsorption for area-selective deposition. These molecules and this surface are one of many combinations that were calculated for comparison, and need not be a working process.", "equation": "O–H* + SiMe₃(NC₄H₈) → O–SiMe₃* + pyrrolidine", "notation": "A star marks what is bound to the surface. Me is methyl and NC₄H₈ is pyrrolidino.", "surface": "hydroxylated α-Al₂O₃(0001), with 15.3 bridging OH per nm²", "molecules": ["SiMe₃(NC₄H₈), trimethyl(pyrrolidino)silane", "pyrrolidine"], "series": [{"series": "on several surfaces: SiMe₃(NC₄H₈) binds at X–H and loses NC₄H₈ as pyrrolidine", "what_changes": "the surface", "here": "hydroxylated α-Al₂O₃(0001), with 15.3 bridging OH per nm²"}, {"series": "on hydroxylated α-Al₂O₃(0001), with 15.3 bridging OH per nm²: SiMe₃L binds at O–H and loses L as HL", "what_changes": "the ligand L", "here": "NC₄H₈"}], "method": {"slab": "The slab was cut from the bulk crystal, with 4 Al–O₃–Al layers, of which the lowest is held. Each outer Al was replaced by three H. Its back is bare and relaxed. The cell has r²SCAN+rVV10's own lattice constants. For this record DFT relaxed all but the 35 held atoms of the slab's 154 (Al₄₉H₂₁O₈₄), in a periodic cell of 12.58 by 12.58 Å at 120° (1.37 nm²) that is 25 Å high.", "dft": "Plane-wave PAW DFT in our DFT code, with a cutoff of 540 eV (around which the plane waves fade out), the Γ point alone, Gaussian smearing of 0.01 eV and a dipole correction. Each gas is one molecule in a box, at the same cutoff. Structures were converged on r²SCAN+rVV10's own forces, to 0.03 eV/Å unless a doubt says otherwise, by our optimiser, in which a learned potential only chooses the next point. Each energy is then a single point with a search for lower electronic states, magnetic ones included. The values in HSE06-D3(BJ), rev-vdW-DF2, RPBE and ωB97M-V are such single points on r²SCAN+rVV10's structures, and not those methods' own minima or saddles. RPBE has no dispersion term, so can put a state that dispersion binds, as it does a large adsorbed molecule, far too high.", "search": "Paths were searched with the potential PET-MAD (PET-MAD-S 1.6, learned from r²SCAN without spin), with D3(BJ) added. From 9 choices of reacting atoms it relaxed 222 poses with the bonds half made, tried to climb from 33 of them to saddles, and drove the bonds from 20 other starts, and found 23 paths, repeats included. The choices were of these sorts: at an OH bonded to two Al, with that group's own hydrogen; at an OH bonded to two Al, with the proton of a neighbour, an OH bonded to two Al. A second learned potential made 158 further searches for saddles and relaxed 200 poses of the adsorbed gas. 7 of the lowest paths were then tried in DFT. The record gives one that runs downhill from the gas if there is one, and otherwise the lowest, preferring those without side reactions. Each saddle has a negative curvature in DFT, and was followed down on both sides. A lower path, or another reaction altogether, may exist. Any barrier between the gas and the path's start wasn't searched for in DFT.", "zero_point_terms": "They are harmonic, from the vibrations of 11 atoms at and around the reacting bonds, with all the others held. Each is for r²SCAN+rVV10's own states, and needn't suit a method whose value is between others. None is given for a value whose free molecule isn't wholly among those atoms.", "warnings": "The optimiser's points go through the program's interface for dynamics, which can warn of a trajectory's energy whenever the search jumps to an unrelated structure. A real change of electronic state at a given structure shows against its single point, and is then listed as a doubt."}, "known_errors": ["This sort of step missed our check against measurements. Against 4 measured apparent activation energies, of silanes with silica's OH and of water with Al–CH₃, with zero-point terms added, r²SCAN+rVV10 was off by 0.27 eV on average (31% of their mean size), and too low in 2. On the same structures the error was 0.26 eV (30%) in HSE06-D3(BJ), 0.28 eV (33%) in rev-vdW-DF2, 0.48 eV (56%) in RPBE. Of 5 differences over 0.3 eV between those cases, r²SCAN+rVV10 had the right sign in 3, and was off by 0.45 eV (55%) on average. One reference was measured in supercritical CO₂, and one is our slope through two measured rates. No barrier of a metal precursor, or on a nitride, was checked. As a rough test of energies, one molecule's ligand exchanges in r²SCAN+rVV10 released this share of a whole cycle's measured heat, which includes the film's condensation: 72% for Al₂O₃.", "In 97 random steps of this kind, searched with one potential, a second search with twice the tries found a path more than 0.1 eV lower, or one with no barrier, in 16, where barriers averaged 0.9 eV. Three slower ones hadn't ended, and neither search can find a mechanism that wasn't among its routes.", "On our structures, mostly of non-metals, VASP's single points repeated 133 of r²SCAN+rVV10's barriers to 0.008 eV on average (1% of their mean size), and 159 reaction energies to 0.012 eV (1%). A finer k-mesh moved such values by under 0.01 eV on average (under 1%), and by 0.17 eV at most.", "Energies are electronic ones, extrapolated to no smearing, with no zero-point, thermal or entropy terms and no spin–orbit coupling. They hold for this slab and coverage, and the slab's size wasn't varied for this case."], "reacting_bonds": {"site_and_mechanism": "at an OH bonded to two Al, with that group's own hydrogen", "bonds_to_form": ["H135–N171", "Si155–O114"], "bonds_to_break": ["O114–H135"], "bonds_free_to_break_or_stay": ["Si155–N171"]}, "outcome": "One saddle was found on the path.", "values": [{"quantity": "barrier", "definition": "The energy of the saddle less that of the adsorbed complex. The path itself starts 0.13 eV above the latter, and no barrier between those two was calculated.", "eV": {"r²SCAN+rVV10": 2.03, "HSE06-D3(BJ)": 2.04, "rev-vdW-DF2": 2.0, "RPBE": 2.65, "ωB97M-V": 2.03}, "agreement": "The slab's 4 methods with dispersion span 0.04 eV, or 2% of r²SCAN+rVV10's value.", "zero_point_term_to_add_eV": {"r²SCAN+rVV10": 0.0}}, {"quantity": "saddle's energy from the gas", "definition": "The energy of the saddle less that of the reactants apart. It's negative where the saddle lies below the gas's level.", "eV": {"r²SCAN+rVV10": 1.13, "HSE06-D3(BJ)": 1.05, "rev-vdW-DF2": 1.22, "RPBE": 3.11, "ωB97M-V": 1.06}, "agreement": "The slab's 4 methods with dispersion agree on the sign, and span 0.17 eV, or 15% of r²SCAN+rVV10's value. RPBE, without dispersion, has the same sign as r²SCAN+rVV10."}, {"quantity": "reverse barrier", "definition": "The energy of the saddle less that of the path's end.", "eV": {"r²SCAN+rVV10": 2.06, "HSE06-D3(BJ)": 2.13, "rev-vdW-DF2": 1.97, "RPBE": 2.4, "ωB97M-V": 2.1}, "agreement": "The slab's 4 methods with dispersion span 0.16 eV, or 8% of r²SCAN+rVV10's value.", "zero_point_term_to_add_eV": {"r²SCAN+rVV10": -0.01}}, {"quantity": "largest rise", "definition": "Each method's own largest rise from one state to a later one, between the reactants and the products, among the states that it calculated. In r²SCAN+rVV10 it's from the adsorbed complex to the saddle.", "eV": {"r²SCAN+rVV10": 2.03, "HSE06-D3(BJ)": 2.04, "rev-vdW-DF2": 2.0, "RPBE": 3.11, "ωB97M-V": 2.03}, "agreement": "The slab's 4 methods with dispersion span 0.04 eV, or 2% of r²SCAN+rVV10's value.", "zero_point_term_to_add_eV": {"r²SCAN+rVV10": 0.0}}, {"quantity": "adsorption energy", "definition": "The energy of the adsorbed complex less that of the reactants apart. It's negative where the gas binds, before it reacts. Only places near the reacting sites were searched.", "eV": {"r²SCAN+rVV10": -0.89, "HSE06-D3(BJ)": -0.98, "rev-vdW-DF2": -0.77, "RPBE": 0.46, "ωB97M-V": -0.97}, "agreement": "The slab's 4 methods with dispersion agree on the sign, and span 0.21 eV, or 24% of r²SCAN+rVV10's value. RPBE, without dispersion, has the opposite sign to r²SCAN+rVV10."}, {"quantity": "reaction energy", "definition": "The energy of the products apart less that of the reactants apart. It's negative where the step releases energy. The surface after was relaxed from this path's end, and may not be in its lowest form.", "eV": {"r²SCAN+rVV10": -0.49, "HSE06-D3(BJ)": -0.58, "rev-vdW-DF2": -0.37, "RPBE": 0.39, "ωB97M-V": -0.55}, "agreement": "The slab's 4 methods with dispersion agree on the sign, and span 0.21 eV, or 43% of r²SCAN+rVV10's value. RPBE, without dispersion, has the opposite sign to r²SCAN+rVV10."}, {"quantity": "reaction energy before anything leaves", "definition": "The energy of the path's end less that of the reactants apart.", "eV": {"r²SCAN+rVV10": -0.93, "HSE06-D3(BJ)": -1.08, "rev-vdW-DF2": -0.75, "RPBE": 0.7, "ωB97M-V": -1.03}, "agreement": "The slab's 4 methods with dispersion agree on the sign, and span 0.33 eV, or 35% of r²SCAN+rVV10's value. RPBE, without dispersion, has the opposite sign to r²SCAN+rVV10."}, {"quantity": "desorption energy of what leaves", "definition": "The energy of the products apart less that of the path's end. It includes the surface's relaxation afterwards, and no barrier to it was searched for.", "eV": {"r²SCAN+rVV10": 0.43, "HSE06-D3(BJ)": 0.5, "rev-vdW-DF2": 0.38, "RPBE": -0.32, "ωB97M-V": 0.48}, "agreement": "The slab's 4 methods with dispersion agree on the sign, and span 0.12 eV, or 28% of r²SCAN+rVV10's value. RPBE, without dispersion, has the opposite sign to r²SCAN+rVV10."}], "notes": ["A separate search over sites and conformers found no product of this equation alone that lies more than 0.05 eV below this path's.", "No rate is given, since the barrier or the vibrations that were calculated don't support one."], "states": {"about": "All of these are r²SCAN+rVV10's, unless a key names another method. An atom's number is its place in the cell, and a bonded neighbour is any atom within about 1.3 times the sum of the covalent radii, which at a saddle can be a mere contact. Energies count from the surface before the step, with any arriving gas far away. An imaginary wavenumber is from DFT's curvature along a direction that the optimiser's model gave, so its size is a lower limit. Stiff vibrations are the harmonic ones above 1300 cm⁻¹, of the atoms around the reacting bonds alone. A slab's gap and edges are those of the whole thin slab at its k-points, surface states and underside included, so they aren't the material's own. Where a molecule has no bound empty level, its LUMO is a state of its box. The dipole is the whole cell's, and is positive where its positive end is on top.", "in_order": [{"state": "the surface before the step", "is": "a minimum", "lengths_Å": {"O114–H135": 0.96}, "stiff_vibrations_per_cm": [3839], "bonded_neighbours_Å": {"O114": "H135 0.96, Al110 1.83, Al100 1.94", "H135": "O114 0.96"}, "bader_charges_e": {"O114": -1.43, "H135": 0.57}, "gap_eV": {"r²SCAN+rVV10": 5.0, "HSE06-D3(BJ)": 5.69}, "band_edges_from_the_vacuum_eV": {"r²SCAN+rVV10": {"highest_filled": -5.57, "lowest_empty": -0.57}, "HSE06-D3(BJ)": {"highest_filled": -6.32, "lowest_empty": -0.63}}, "dipole_e_Å": 0.84}, {"state": "the arriving gas", "is": "a molecule of SiC₇H₁₇N", "lengths_Å": {"Si155–N171": 1.73}, "bonded_neighbours_Å": {"Si155": "N171 1.73, C160 1.87, C156 1.87, C164 1.88", "N171": "C170 1.46, C172 1.46, Si155 1.73"}, "bader_charges_e": {"Si155": 3.02, "N171": -1.5}, "homo_lumo_gap_eV": {"r²SCAN+rVV10": 4.8, "HSE06-D3(BJ)": 5.15}}, {"state": "the adsorbed complex", "is": "a minimum off the path, the lowest that was found with the gas whole, which may lie at another site", "energy_eV": -0.89, "lengths_Å": {"Si155–N171": 1.75, "N171–H141": 2.08, "H175–O132": 2.35}, "stiff_vibrations_per_cm": [3817], "bonded_neighbours_Å": {"O132": "H148 0.97, Al106 1.82, Al104 1.92", "H141": "O121 0.97", "Si155": "N171 1.75, C160 1.87, C156 1.87, C164 1.88", "N171": "C170 1.49, C172 1.49, Si155 1.75", "H175": "C169 1.09"}, "bader_charges_e": {"O132": -1.5, "H141": 0.59, "Si155": 3.01, "N171": -1.47, "H175": 0.02, "sum over the atoms from the gas": 0.02}, "gap_eV": {"r²SCAN+rVV10": 4.5, "HSE06-D3(BJ)": 5.03}, "dipole_e_Å": 0.94}, {"state": "the path's start", "is": "a minimum", "energy_eV": -0.77, "lengths_Å": {"H135–N171": 2.14, "Si155–O114": 3.85, "O114–H135": 0.97, "Si155–N171": 1.74}}, {"state": "the saddle", "is": "a saddle", "energy_eV": 1.13, "lengths_Å": {"H135–N171": 1.03, "Si155–O114": 1.87, "O114–H135": 2.2, "Si155–N171": 1.95}, "angles_deg": {"O114–H135–N171": 99, "Si155–N171–H135": 104, "H135–O114–Si155": 72, "N171–Si155–O114": 85}, "imaginary_wavenumber_per_cm": 32, "stiff_vibrations_per_cm": [1343, 1478, 3209], "bonded_neighbours_Å": {"O114": "Al110 1.81, Al100 2.31, Si155 1.87", "H135": "N171 1.03", "Si155": "O114 1.87, C156 1.90, C164 1.92, C160 2.04, N171 1.95", "N171": "H135 1.03, C170 1.49, C172 1.50, Si155 1.95"}, "bader_charges_e": {"O114": -1.66, "H135": 0.5, "Si155": 3.0, "N171": -1.27}, "gap_eV": {"r²SCAN+rVV10": 3.93, "HSE06-D3(BJ)": 4.45}, "dipole_e_Å": 0.43}, {"state": "the path's end", "is": "a minimum", "energy_eV": -0.93, "lengths_Å": {"H135–N171": 1.01, "Si155–O114": 1.66, "O114–H135": 4.5, "Si155–N171": 4.67}, "stiff_vibrations_per_cm": [1437, 3516], "bonded_neighbours_Å": {"O114": "Si155 1.66, Al110 1.83, Al100 2.02", "H135": "N171 1.01", "Si155": "O114 1.66, C160 1.87, C156 1.88, C164 1.89", "N171": "H135 1.01, C172 1.47, C170 1.48"}, "bader_charges_e": {"O114": -1.7, "H135": 0.37, "Si155": 3.05, "N171": -1.05}, "gap_eV": {"r²SCAN+rVV10": 4.18, "HSE06-D3(BJ)": 4.89}, "dipole_e_Å": 0.47}, {"state": "the surface after the step", "is": "a minimum", "lengths_Å": {"Si155–O114": 1.66}, "bonded_neighbours_Å": {"O114": "Si155 1.66, Al110 1.83, Al100 2.02", "Si155": "O114 1.66, C160 1.87, C156 1.88, C164 1.88"}, "bader_charges_e": {"O114": -1.7, "Si155": 3.05}, "gap_eV": {"r²SCAN+rVV10": 5.12, "HSE06-D3(BJ)": 5.83}, "band_edges_from_the_vacuum_eV": {"r²SCAN+rVV10": {"highest_filled": -5.89, "lowest_empty": -0.77}, "HSE06-D3(BJ)": {"highest_filled": -6.65, "lowest_empty": -0.82}}, "dipole_e_Å": 0.59}, {"state": "the leaving gas", "is": "a molecule of C₄H₉N", "lengths_Å": {"H135–N171": 1.02}, "stiff_vibrations_per_cm": [1446, 3473], "bonded_neighbours_Å": {"H135": "N171 1.02", "N171": "H135 1.02, C170 1.47, C172 1.47"}, "bader_charges_e": {"H135": 0.33, "N171": -1.0}, "homo_lumo_gap_eV": {"r²SCAN+rVV10": 5.29, "HSE06-D3(BJ)": 5.73}}]}, "structures": {"about": "Positions in Å of the reacting groups and the atoms that hold them, with the vacuum along +z. The slab is periodic in its plane, so two bonded atoms may be printed a cell apart. The minima and saddles are r²SCAN+rVV10's.", "the path's start": "Al100 1.80 5.23 11.41; Al110 2.67 7.80 11.74; O114 1.54 6.70 12.60; H135 1.72 6.40 13.50; Si155 1.86 7.49 16.35; C156 0.28 8.39 15.90; H157 -0.48 8.31 16.68; H158 0.46 9.46 15.73; H159 -0.12 7.95 14.99; C160 1.98 7.34 18.22; H161 1.14 6.78 18.63; H162 2.90 6.82 18.52; H163 1.99 8.32 18.70; C164 3.37 8.41 15.73; H165 3.19 8.75 14.70; H166 3.56 9.29 16.34; H167 4.26 7.79 15.76; C168 2.22 3.83 16.61; C169 0.85 3.74 15.94; C170 0.48 5.21 15.71; N171 1.78 5.93 15.59; C172 2.87 4.97 15.84; H173 2.11 4.10 17.67; H174 2.79 2.90 16.56; H175 0.94 3.23 14.98; H176 0.11 3.21 16.54; H177 -0.12 5.34 14.81; H178 -0.10 5.58 16.57; H179 3.69 5.45 16.40; H180 3.28 4.61 14.89", "the saddle": "Al100 1.82 5.20 11.41; Al110 2.63 7.77 11.89; O114 1.69 6.79 13.08; H135 1.31 4.80 13.96; Si155 1.77 6.95 14.95; C156 0.11 7.83 15.26; H157 -0.25 7.63 16.27; H158 0.26 8.91 15.21; H159 -0.68 7.54 14.57; C160 2.07 6.70 16.95; H161 1.46 5.96 17.47; H162 3.12 6.49 17.22; H163 1.84 7.66 17.41; C164 3.31 8.09 15.06; H165 3.49 8.78 14.25; H166 3.16 8.68 15.97; H167 4.20 7.50 15.27; C168 1.56 3.10 16.41; C169 0.15 3.21 15.83; C170 0.05 4.69 15.51; N171 1.39 5.04 14.96; C172 2.38 4.09 15.57; H173 1.56 3.42 17.46; H174 1.97 2.09 16.37; H175 0.07 2.61 14.92; H176 -0.62 2.87 16.52; H177 -0.71 4.96 14.77; H178 -0.13 5.27 16.42; H179 3.10 4.65 16.17; H180 2.90 3.61 14.75", "the path's end": "Al100 1.81 5.21 11.44; Al110 2.68 7.80 11.76; O114 1.65 6.70 12.80; H135 -1.74 4.75 15.02; Si155 1.65 6.62 14.45; C156 0.24 7.59 15.23; H157 0.19 7.31 16.29; H158 0.40 8.67 15.22; H159 -0.74 7.36 14.80; C160 1.55 4.93 15.25; H161 0.57 4.48 15.14; H162 2.30 4.25 14.84; H163 1.74 5.06 16.32; C164 3.18 7.39 15.25; H165 3.40 8.40 14.87; H166 2.98 7.49 16.32; H167 4.07 6.76 15.16; C168 -2.66 2.18 16.78; C169 -3.92 2.67 16.06; C170 -3.60 4.14 15.75; N171 -2.13 4.25 15.81; C172 -1.56 2.92 16.02; H173 -2.66 2.51 17.82; H174 -2.53 1.10 16.76; H175 -4.06 2.12 15.12; H176 -4.82 2.55 16.65; H177 -3.99 4.41 14.76; H178 -4.06 4.80 16.49; H179 -0.62 2.98 16.58; H180 -1.33 2.37 15.08"}, "run_times": ["search for the step's paths with the learned potential PET-MAD and D3(BJ) (180 atoms): 10,110 s on 16 vCPUs (AMD EPYC).", "first guesses at the step's saddles with the learned potential PET-MAD and D3(BJ) (180 atoms): 758 s on 16 vCPUs (AMD EPYC).", "searches for saddles and their ends with a learned potential, and not DFT, 3 runs (180 atoms): 33 to 449 s each on one shared H100.", "turning groups about their bonds, with no energies: 3 s on 4 vCPUs (AMD EPYC).", "relaxations with a learned potential, and not DFT, 2 runs (166 to 180 atoms): 29 to 35 s each on one shared H100.", "checks of the proposed structures with the learned potential PET-MAD and D3(BJ), 2 runs (180 atoms): 55 to 210 s each on 8 vCPUs (AMD EPYC, Intel Xeon).", "r²SCAN+rVV10 relaxation in our DFT code, with the learned potential PET-MAD choosing the steps, 10 runs (154 to 180 atoms): 34 to 114 s each on 16 vCPUs (AMD EPYC, Intel Xeon).", "r²SCAN+rVV10 single point in our DFT code, with a search for lower electronic states, 13 runs (154 to 180 atoms): 48 to 100 s each on 16 vCPUs (AMD EPYC).", "r²SCAN+rVV10 relaxation of a molecule in our DFT code, with the learned potential PET-MAD choosing the steps, 3 runs (14 to 26 atoms): 25 to 70 s each on 8 vCPUs (AMD EPYC).", "r²SCAN+rVV10 single point of a molecule in our DFT code, with a search for lower electronic states, 3 runs (14 to 26 atoms): 22 to 56 s each on 8 vCPUs (AMD EPYC).", "r²SCAN+rVV10 search for saddles and their ends in our DFT code, with the learned potential PET-MAD choosing the steps (180 atoms): 5,281 s on 16 vCPUs (AMD EPYC).", "search for the lowest product with the learned potential PET-MAD and D3(BJ) (180 atoms): 647 s on 16 vCPUs (AMD EPYC).", "rev-vdW-DF2 single point of a molecule in our DFT code, with a search for lower electronic states, 2 runs (14 to 26 atoms): 32 to 54 s each on 8 vCPUs (AMD EPYC, Intel Xeon).", "RPBE single point of a molecule in our DFT code, with a search for lower electronic states, 2 runs (14 to 26 atoms): 15 to 33 s each on 8 vCPUs (AMD EPYC, Intel Xeon).", "HSE06-D3(BJ) single point of a molecule in our DFT code, with a search for lower electronic states (26 atoms): 10 s on one H200.", "ωB97M-V single point of a molecule in our DFT code, with a search for lower electronic states (26 atoms): 15 s on one H200.", "HSE06-D3(BJ) single point of a molecule in our DFT code, with a search for lower electronic states (14 atoms): 29 s on 8 vCPUs (AMD EPYC).", "ωB97M-V single point of a molecule in our DFT code, with a search for lower electronic states (14 atoms): 82 s on 8 vCPUs (AMD EPYC).", "rev-vdW-DF2 single point in our DFT code, with a search for lower electronic states (154 atoms): 30 s on 16 vCPUs (AMD EPYC).", "RPBE single point in our DFT code, with a search for lower electronic states (154 atoms): 27 s on 16 vCPUs (AMD EPYC).", "HSE06-D3(BJ) single point in our DFT code, with a search for lower electronic states (154 atoms): 18 s on one H100.", "ωB97M-V single point in our DFT code, with a search for lower electronic states (154 atoms): 21 s on one H200.", "rev-vdW-DF2 single points on 4 structures in our DFT code, with a search for lower electronic states (180 atoms): 276 s on 16 vCPUs (AMD EPYC).", "RPBE single points on 4 structures in our DFT code, with a search for lower electronic states (180 atoms): 178 s on 16 vCPUs (AMD EPYC).", "HSE06-D3(BJ) single points on 4 structures in our DFT code, with a search for lower electronic states (180 atoms): 53 s on one H200.", "ωB97M-V single points on 4 structures in our DFT code, with a search for lower electronic states (180 atoms): 108 s on one H200.", "r²SCAN+rVV10 force constants by finite differences in our DFT code, 5 runs (154 to 180 atoms): 274 to 778 s each on 16 vCPUs (AMD EPYC).", "r²SCAN+rVV10 force constants by finite differences in our DFT code, 2 runs (14 to 26 atoms): 116 to 711 s each on 8 vCPUs (AMD EPYC, Intel Xeon)."]}